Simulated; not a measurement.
{"formula": "Au2ZnSn", "space_group": "P2_1/m", "property": "plasma frequency and Fermi velocity", "method": {"name": "r²SCAN", "program": "Our DFT code and BoltzTraP2 26.3.1", "known_error": "In our tests on 28 metals, its plasma frequencies missed the measured ones by 13% in the median and were mostly too high, most of all in the magnets Fe and FeSn, at 1.7 and 2.6 times the measured."}, "notes": ["BoltzTraP2 interpolated the bands from 2709 irreducible k-points. The sums over the Fermi surface are at 300 K, without spin–orbit coupling. The plasma frequency is Drude's, unscreened. All electrons are taken to have one mean free path λ, which isn't calculated. Correlations that make electrons heavier are left out."], "structure": {"cell": {"a": 5.53, "b": 3.86, "c": 7.564, "beta": 107.68}, "sites": [["Au", "2e", 0.0673, 0.25, 0.3722], ["Au", "2e", 0.6636, 0.25, 0.7981], ["Zn", "2e", 0.6134, 0.25, 0.4199], ["Sn", "2e", 0.2198, 0.25, 0.8962]], "relaxed_in": "r²SCAN", "starting_structure": "a calculated one from the Alexandria database"}, "values": {"plasma_frequency_eV": 7.44, "rms_fermi_velocity_1e5_m_per_s": 11.1, "resistivity_times_mean_free_path_1e-16_ohm_m2": 10.3, "lowest_plasma_frequency_eV": 6.73, "highest_plasma_frequency_eV": 7.78, "resistivity_times_mean_free_path_along_best_axis_1e-16_ohm_m2": 9.55, "resistivity_times_mean_free_path_along_worst_axis_1e-16_ohm_m2": 12.2}, "ground_state": {"method": "r²SCAN", "program": "our DFT code", "energy_above_hull_meV_per_atom": 60, "magnetic_order": "none"}, "repeats": [{"of": "a sum over the Fermi surface", "report": ["Fermi surface at 300 K, on the structure that our DFT code relaxed, by BoltzTraP2 on VASP's bands in r²SCAN without spin–orbit coupling.", "The plasma frequency is 7.80 eV along b, 7.78 at 4° from [101] and 6.74 at 20° from a, with a root mean square of 7.46. The root-mean-square velocity is 11.1 × 10⁵ m/s. On its own k-mesh and at 300 K, this sum has 0.33 states per eV and atom at the Fermi level.", "With one mean free path for all electrons, the resistivity times that path is 9.55 × 10⁻¹⁶ Ω m² at 2° from [101], 9.71 along b and 12.2 at 20° from [10−1], with a harmonic mean of 10.3.", "Each run chooses its own uniform k-mesh, which here has 10,200 points, so part of any difference from another run may be the mesh's."], "run_times": {"this_calculation": ["BoltzTraP2, band interpolation and Boltzmann transport, 4 runs (8 atoms, 6 bands): from 10 s (140 irreducible k-points) to 38 s (2,709 irreducible k-points) on 4 vCPUs (AMD EPYC), summing to 79 s."]}}], "notes_on_the_results": {"notes": ["The plasma frequency is 7.78 eV along b, 7.77 at 4° from [101] and 6.73 at 20° from a, with a root mean square of 7.44. On their own k-mesh, these sums have 0.33 states per eV and atom at the Fermi level.", "The resistivity times λ is 9.55 × 10⁻¹⁶ Ω m² at 2° from [101], 9.71 along b and 12.2 at 21° from [10−1], with a harmonic mean of 10.3."]}, "run_times": {"this_property": ["Our DFT code, r²SCAN single point with band energies, 8 runs (8 atoms, 300 k-points): from 6 s (bands at 140 k-points) to 26 s (bands at 1,355 k-points) on 16 vCPUs (AMD EPYC), summing to 2.0 min.", "BoltzTraP2, band interpolation and Boltzmann transport, 4 runs (8 atoms, 6 bands): from 11 s (140 irreducible k-points) to 45 s (2,709 irreducible k-points) on 4 vCPUs, summing to 88 s.", "Together these used 38 vCPU-minutes."]}}